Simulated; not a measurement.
{"formula": "Mg2GeO4", "space_group": "Fd-3m", "property": "point defect", "of": {"defect": "F on O's site"}, "method": {"name": "HSE06 supercell at one k-point, with the atoms held where r²SCAN left them after a search in PBEsol, and corrected for its size", "program": "VASP 6.6.1, with our DFT code for the band gap and the permittivities, and pydefect 0.10.1 for the correction", "known_error": "Twenty donors' levels were 0.13 eV from measured ones on average, but the eight deeper than 0.1 eV were 0.3 off and the worst 1.2."}, "notes": ["Charges from +1 to −1 were calculated, in a supercell of 84 atoms whose images lie 10.1 Å apart. There, at one mean-value k-point, away from Γ, VASP relaxed nine defect structures with PBEsol, and then, with r²SCAN, the best at each charge that the defect held. A relaxation stops, often at its first step in the second functional, once it is predicted to gain under 4 meV more in the first or 8 meV in the second, and that gain is counted. One that runs out of steps may have up to 50 meV left. The size correction (after Kumagai and Oba) uses a static permittivity of 8.0.", "Only the nearest neighbours are listed, so longer bonds may be left out.", "The remaining notes are on the crystal's structure and ground state.", "The measured crystal that matches it was made under high pressure, and may be only metastable at normal pressure.", "The gap in r²SCAN is typically 20 to 30% too narrow, by our tests."], "caution": "Some of these results are doubtful; see the notes after them.", "values": {"host_band_gap_eV": 5.22, "stable_charges": [1, 0, -1], "transition_levels": [{"charges": "+1/0", "above_valence_band_eV": 4.1, "below_conduction_band_eV": 1.12}, {"charges": "0/-1", "above_valence_band_eV": 4.61, "below_conduction_band_eV": 0.61}]}, "structure": {"origin_choice": 2, "cell": {"a": 8.248}, "sites": [["Mg", "16c", 0, 0, 0], ["Ge", "8b", 0.375, 0.375, 0.375], ["O", "32e", 0.2502, 0.2502, 0.2502]], "relaxed_in": "r²SCAN", "starting_structure": "a measured one from the Crystallography Open Database"}, "ground_state": {"method": "r²SCAN", "program": "our DFT code", "energy_above_hull_meV_per_atom": 0, "magnetic_order": "none"}, "notes_on_the_results": {"notes": ["VASP then ran HSE06 on three of the defect's structures and on the perfect cell, with the atoms held. Those are the states that were stable in r²SCAN or might become so, and the hybrid hasn't tested any other charge. The valence-band top is the perfect cell's highest level, moved by r²SCAN's step from its k-point to the true top, and the gap of 5.2 eV is HSE06's by our DFT code.", "As the Fermi level rises through the gap, the defect's charge goes from +1 to 0, then −1. (+1/0) lies 4.10 eV above the valence-band top and 1.12 eV below the conduction-band bottom. (0/−1) lies 4.61 eV above the valence-band top and 0.61 eV below the conduction-band bottom.", "Counting from the valence-band top, the study from r²SCAN's energies, in the same gap, has (+1/0) at 4.00 eV; (0/−1) at 4.65 eV.", "At a charge of +1, it has 1 Ge at 1.97 Å and 3 Mg at 2.19 Å, where O had 1 Ge at 1.78 Å and 3 Mg at 2.06 Å. At a charge of 0, with one unpaired electron and 46% of the atoms' spin on one Ge, it has 3 Mg at 1.93 Å, where O had 1 Ge at 1.78 Å and 3 Mg at 2.06 Å, and lies 0.5 Å off the site. At a charge of −1, it has 3 Mg at 1.87 Å, where O had 1 Ge at 1.78 Å and 3 Mg at 2.06 Å, and lies 0.7 Å off the site.", "HSE06 often makes so wide a gap too narrow, by a few tenths of an eV or, in the widest, by over 2 eV, so levels may lie further from one edge or both than is given, and one just inside the true gap may be missed.", "The remaining notes are on the crystal's structure and ground state.", "Learned potentials relaxed some other structures of this formula and put them higher, and DFT didn't calculate them, so one may still be lower."]}, "run_times": {"this_property": ["Our DFT code, r²SCAN single point (14 atoms, 4×4×4 k-mesh): 2 s on 4 vCPUs (AMD EPYC).", "Our DFT code, HSE06 single point (14 atoms, 4×4×4 k-mesh): 8 s on 16 vCPUs (AMD EPYC).", "Our DFT code, r²SCAN single point with band energies (14 atoms, 5×5×5 k-mesh, bands at 4 k-points): 2 s on 4 vCPUs (AMD EPYC).", "Our DFT code, r²SCAN DFPT Γ-point phonons, permittivity and Born charges with their ground state (14 atoms, 4×4×4 k-mesh, 4×4×4 k-mesh for the field's response in a reduced basis): 1.7 min on 16 vCPUs (Intel Xeon).", "pydefect, finite-size charge corrections, 10 runs: 2 s each on 4 vCPUs, summing to 20 s.", "Its runs, timed or not, include those on the perfect crystal, and the semilocal search for the defect's structures."]}}